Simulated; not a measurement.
{"formula": "SrAuSi3", "space_group": "I4mm", "property": "sound speeds, the Debye temperature, and rough estimates of the thermal conductivity", "method": {"name": "Christoffel's equation for sound, starting from the crystal as relaxed in SCAN", "program": "VASP 6.6.1", "run_in": "SCAN", "by_quantity": ["Debye temperature, longitudinal speed of sound, transverse speed of sound: SCAN, from the elastic constants"], "in_general": "The elastic constants, from strained cells in the ground state's own method, give the speeds and the Debye temperature. Cahill's model gives the conductivity of a glass, and Slack's formula a rough one for the crystal, with no scattering calculated and the anharmonicity guessed from Poisson's ratio. In our test on 51 measured crystals, with r²SCAN's elastic constants, Slack's was typically off by a factor of 2.6, either way. The ground state's own program gives the stresses. Our own scripts fit the elastic constants to them, and apply the published formulas."}, "structure": {"cell": {"a": 4.389, "c": 9.811}, "sites": [["Sr", "2a", 0, 0, 0], ["Au", "2a", 0, 0, 0.3637], ["Si", "2a", 0, 0, 0.6179], ["Si", "4b", 0, 0.5, 0.2429]], "relaxed_in": "SCAN", "starting_structure": "a calculated one from the Materials Project"}, "values": {"longitudinal_sound_speed_of_a_polycrystal_in_km/s": 5.1, "shear_sound_speed_of_a_polycrystal_in_km/s": 2.83, "Debye_mean_of_the_sound_speeds_in_km/s": 3.15, "highest_sound_speed_in_any_direction_in_km/s": 5.29, "lowest_sound_speed_in_any_direction_in_km/s": 2.48, "acoustic_impedance_of_a_polycrystal_in_MRayl": 33.1, "Debye_temperature_from_the_elastic_constants_in_K": 352, "least_lattice_thermal_conductivity_at_300_K_by_Cahill's_model_in_W/(m_K)": 0.77, "lattice_thermal_conductivity_at_300_K_by_Slack's_formula_in_W/(m_K)": null}, "notes_on_the_results": {"notes": ["Sound, from the elastic constants by VASP's SCAN: in a polycrystal 5.10 km/s lengthwise and 2.83 in shear, from a bulk modulus of 99.2 GPa, a shear modulus of 52.0 GPa and a density of 6.48 g/cm³. Its acoustic impedance is 33.1 MRayl.", "The three waves' speeds in km/s are 4.87, 3.17 and 2.64 along a; 5.10, 3.17 and 3.17 along c. Over all directions they range from 2.48 to 5.29.", "Debye temperature: 352 K, from a mean speed of 3.15 km/s, which is over the single crystal's directions and weights the slowest waves most.", "Cahill's model gives 0.77 W/(m K) at 300 K for the conductivity that its lattice would have as a glass, which is roughly the least that it could have.", "In SCAN it is a metal, whose electrons carry and scatter heat, so Slack's estimate is left out."]}, "run_times": {"this_calculation": ["The learned potential PET-OMat, finite-difference Hessian to precondition DFT's relaxation, 4 runs (5 atoms): 12 s each on 4 vCPUs (AMD EPYC), summing to 48 s.", "VASP, SCAN relaxation in a fixed cell for the elastic constants, 2 runs (5 atoms, 16×16×16 k-mesh, 3 steps): 24 min each on 32 vCPUs (Intel Xeon).", "VASP, SCAN relaxation in a fixed cell for the elastic constants, 2 runs (5 atoms, 16×16×16 k-mesh, 3 steps): 13 to 14 min each on 16 vCPUs (Intel Xeon).", "Together these used 32 vCPU-hours."]}}